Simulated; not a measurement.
{"material": "amorphous SiO₂/largely crystalline HfO₂ with an oxide layer of 50% Ce and 50% Sn", "family": "dipole layers between amorphous silica and largely crystalline hafnia", "design": {"dopant": "Sn", "codopant": "Ce", "share": 50}, "added_cations_1e14_per_cm2": {"Ce": 3.63, "Sn": 3.63}, "method": "Learned potentials made this structure. NEP89 quenched the two films, and PET-MAD relaxed them, and then, with every mass set to 25 u, melted the middle of the stack at 5000 K, held it at 3200 K for 4.5 ps, cooled it to 1400 K in 9 ps and then to 100 K, and relaxed it. r²SCAN at 500 eV (PAW, Γ point, dipole correction) then relaxed it for up to 12 steps, towards 0.12 eV/Å. Atoms tagged 0 stayed where the potentials put them, and those tagged 2 moved as one body. The undoped stacks' and crystalline oxides' values were calculated beforehand in the DFT code, with the same PAW files. A threshold shift is the vacuum step of a blank, which is the same stack with a layer of HfO₂, less this stack's.", "check_against_measurements": "This method missed its check: for six elements, differences between mean shifts were 0.32 V off, where 0.25 was allowed and predicting no change gives 0.44. That supports a large change's direction, and not its size. The other quantities are unchecked. No measured shift was compared for Ce. No measured shift was compared for Sn.", "limits": "There is no silicon channel, gate metal or fixed charge, and the layer was put at the interface by hand. The potentials have no explicit long-range electrostatics. PET-MAD's energies favour large dipoles more than r²SCAN's do, so it probably exaggerates differences between layers. The slab's free faces can set its gap. The melt's height is fixed by an assumed volume for each oxide, which the added thickness mostly repeats.", "note": "This is one small glass. Its step scatters from glass to glass by 0.6 to 1.2 V, depending on the layer, so only the mean of many is a prediction. A state's shares are as the DFT code divides it among the atoms, and another division would give other shares.", "zero_of_the_shifts": "The blank only adds HfO₂ to HfO₂, which should shift nothing, yet its vacuum step lies 0.26 ± 0.05 V from that of the stack with no layer, for an unknown cause. So the zero of these shifts is unsure by about that much, and those from the blank were mostly more negative than the measured ones.", "threshold_shift_of_all_cells_V": {"mean": -0.331, "standard_error": 0.055, "cells": 119, "mean_from_the_stack_with_no_layer": -0.073}, "r2SCAN": {"vacuum_step_hafnia_less_silica_eV": -0.669, "slab_gap_eV": 0.358, "highest_filled_state_shares": {"O": 0.94, "Si": 0.0, "Hf": 0.06, "Sn": 0.0, "Ce": 0.0}, "lowest_empty_state_shares": {"O": 0.03, "Si": 0.0, "Hf": 0.0, "Sn": 0.0, "Ce": 0.97}, "threshold_shift_V": -0.95, "largest_force_left_eV_per_angstrom": 0.068, "dopants": {"Ce": {"effective_coordination_number": 4.38, "oxygen_bond_angstrom": 2.217, "share_of_its_oxygens_on_Si": 0.5, "share_of_its_oxygens_on_Hf": 0.5}, "Sn": {"effective_coordination_number": 5.19, "oxygen_bond_angstrom": 2.038, "share_of_its_oxygens_on_Si": 0.47, "share_of_its_oxygens_on_Hf": 0.53}}, "Si_O_Si_bridges": 39, "oxygens_on_one_Si": 18, "O_O_bonds": 0}, "structure_from_the_learned_potentials": {"cell_angstrom": [10.5, 10.5, 30.0], "elements": "O O O O O O Si Si O Si Si O Si Si O O O Si O O O O O Si O Si O O O O O O Si O O Si Si Si O Si O O O O Si O O O Si O O Si Si Si O Si O O O Si O Si O O O Si O O O Si O O O Hf O Hf O O Hf O O O O O Hf Hf O O O O O O Hf O Hf O O O O Hf O O O O O O Hf Hf Hf Hf O O Hf O O O Hf Hf O O O Hf O O O Hf Hf Hf O Hf O O O Hf Hf O O Hf O O O O O Hf Sn O O O Ce Sn Sn O O O O Sn O O O Ce O O Ce O O Ce O O", "tags": "010010110101110000001111100001100101110110010101000011100010001111111111211221122212122212112112111122211112121122222122212122222121121112112111111111111111111111111111", "positions_angstrom": [[6.141, 8.973, 7.71], [9.813, 5.581, 11.148], [9.391, 1.949, 9.47], [10.166, 5.298, 6.664], [0.999, 7.883, 10.331], [6.963, 2.756, 8.823], [8.321, 3.187, 9.634], [1.957, 2.631, 12.698], [1.742, 6.793, 5.892], [4.398, 8.735, 10.886], [8.683, 5.002, 7.27], [8.84, 0.164, 11.577], [6.116, 1.629, 14.715], [8.396, 5.617, 14.309], [5.403, 3.307, 6.865], [3.148, 7.397, 8.069], [1.824, 9.548, 8.393], [3.17, 6.574, 6.664], [3.683, 3.306, 8.843], [4.172, 9.455, 9.46], [5.37, 9.664, 11.76], [7.988, 3.241, 11.222], [5.469, 7.889, 13.928], [3.23, 3.856, 10.346], [5.025, 7.258, 10.669], [0.199, 6.823, 6.415], [8.494, 9.266, 6.986], [4.538, 7.1, 5.936], [6.724, 8.22, 5.415], [2.922, 2.644, 11.373], [8.283, 6.612, 13.0], [7.877, 6.436, 7.049], [0.592, 8.653, 8.98], [1.879, 4.816, 10.321], [10.077, 9.801, 9.464], [9.027, 0.387, 9.974], [1.454, 8.063, 11.878], [4.43, 6.943, 14.716], [7.638, 0.006, 9.224], [8.399, 6.389, 11.36], [4.548, 6.511, 16.329], [3.407, 5.007, 6.916], [8.854, 4.558, 8.844], [1.434, 6.516, 12.381], [5.357, 8.448, 6.353], [5.112, 0.076, 18.94], [4.016, 9.436, 6.695], [7.578, 6.44, 15.408], [8.147, 7.855, 6.204], [7.968, 3.675, 6.585], [6.979, 1.038, 6.877], [7.304, 10.127, 7.698], [0.41, 5.371, 16.054], [5.503, 5.747, 10.319], [8.485, 9.716, 14.173], [4.506, 4.257, 7.832], [0.11, 7.644, 7.816], [5.345, 5.358, 8.745], [8.191, 7.937, 10.983], [3.329, 9.028, 8.144], [9.567, 7.525, 5.436], [6.842, 2.643, 7.213], [7.053, 5.626, 10.795], [9.404, 2.216, 13.247], [3.022, 8.635, 11.82], [8.039, 2.9, 12.823], [4.477, 4.693, 11.002], [9.936, 5.398, 14.765], [0.696, 9.078, 12.872], [0.868, 5.217, 11.567], [1.428, 1.091, 12.792], [2.756, 2.738, 14.109], [10.474, 3.617, 24.583], [6.888, 2.558, 17.618], [0.397, 7.795, 20.334], [10.472, 10.307, 23.058], [5.222, 9.189, 22.77], [7.031, 5.47, 21.007], [5.374, 6.523, 20.457], [5.221, 6.467, 22.571], [5.223, 3.937, 22.761], [6.97, 3.618, 24.58], [0.038, 5.344, 20.816], [8.722, 9.192, 22.765], [5.21, 1.502, 20.459], [6.972, 5.056, 23.051], [10.474, 6.423, 24.523], [10.47, 1.174, 24.535], [6.954, 0.035, 20.928], [1.721, 9.187, 22.766], [5.232, 2.689, 18.661], [3.487, 7.742, 20.672], [1.721, 7.715, 24.155], [7.631, 0.82, 18.613], [2.472, 7.062, 16.926], [8.723, 3.942, 22.769], [0.489, 6.854, 16.759], [4.272, 5.468, 14.035], [3.083, 7.929, 14.976], [6.914, 9.403, 19.083], [5.23, 1.216, 22.574], [8.722, 6.47, 22.568], [3.469, 8.863, 24.585], [10.31, 0.677, 15.258], [6.955, 7.871, 20.512], [2.172, 8.63, 18.259], [3.596, 3.994, 18.964], [1.722, 2.468, 24.16], [8.798, 6.967, 20.469], [5.221, 7.716, 24.158], [3.508, 5.183, 20.901], [7.435, 8.938, 17.091], [10.474, 5.054, 23.052], [3.472, 6.42, 24.527], [1.726, 6.464, 22.569], [10.47, 8.864, 24.582], [3.472, 10.301, 23.057], [0.283, 9.49, 19.207], [6.971, 6.424, 24.526], [6.972, 8.865, 24.584], [8.723, 1.222, 22.574], [1.572, 1.774, 20.51], [1.724, 3.935, 22.765], [7.07, 4.393, 16.956], [3.473, 3.615, 24.582], [3.473, 5.053, 23.052], [8.721, 7.72, 24.153], [5.224, 2.47, 24.156], [3.474, 1.173, 24.526], [8.392, 1.627, 20.427], [1.718, 1.215, 22.577], [10.08, 10.499, 17.588], [3.408, 0.07, 20.932], [6.972, 10.307, 23.059], [10.079, 4.197, 19.106], [0.073, 0.119, 20.836], [10.193, 2.651, 20.59], [8.722, 2.469, 24.16], [2.452, 5.855, 18.56], [3.088, 3.26, 17.026], [6.976, 1.175, 24.534], [2.544, 0.248, 15.808], [6.821, 2.619, 20.852], [1.902, 6.482, 20.468], [10.075, 0.341, 13.236], [5.266, 8.025, 18.751], [8.508, 3.05, 18.769], [8.809, 5.897, 18.809], [3.266, 10.06, 14.048], [3.703, 9.271, 19.405], [3.688, 4.033, 15.286], [8.896, 8.818, 19.386], [6.774, 1.955, 13.269], [1.725, 0.658, 18.824], [0.941, 3.901, 12.524], [8.65, 10.235, 16.176], [0.035, 4.127, 17.034], [2.024, 5.326, 15.664], [7.279, 1.314, 15.904], [6.757, 6.325, 17.359], [3.494, 2.601, 20.514], [5.367, 2.849, 15.472], [1.259, 1.592, 16.842], [7.811, 4.238, 13.72], [5.209, 0.313, 14.461], [7.114, 8.849, 12.703], [5.193, 5.352, 18.828], [1.533, 3.375, 19.14]]}, "structure_after_r2SCAN": {"cell_angstrom": [10.5, 10.5, 30.0], "elements": "O O O O O O Si Si O Si Si O Si Si O O O Si O O O O O Si O Si O O O O O O Si O O Si Si Si O Si O O O O Si O O O Si O O Si Si Si O Si O O O Si O Si O O O Si O O O Si O O O Hf O Hf O O Hf O O O O O Hf Hf O O O O O O Hf O Hf O O O O Hf O O O O O O Hf Hf Hf Hf O O Hf O O O Hf Hf O O O Hf O O O Hf Hf Hf O Hf O O O Hf Hf O O Hf O O O O O Hf Sn O O O Ce Sn Sn O O O O Sn O O O Ce O O Ce O O Ce O O", "tags": "010010110101110000001111100001100101110110010101000011100010001111111111211221122212122212112112111122211112121122222122212122222121121112112111111111111111111111111111", "positions_angstrom": [[6.141, 8.973, 7.71], [9.881, 5.536, 11.073], [9.391, 1.949, 9.47], [10.166, 5.298, 6.664], [1.012, 7.871, 10.318], [6.963, 2.756, 8.823], [8.326, 3.186, 9.614], [2.016, 2.589, 12.62], [1.742, 6.793, 5.892], [4.436, 8.721, 10.87], [8.683, 5.002, 7.27], [8.862, 0.141, 11.555], [6.234, 1.595, 14.61], [8.508, 5.593, 14.193], [5.403, 3.307, 6.865], [3.148, 7.397, 8.069], [1.824, 9.548, 8.393], [3.17, 6.574, 6.664], [3.683, 3.306, 8.843], [4.172, 9.455, 9.46], [5.369, 9.65, 11.786], [8.005, 3.268, 11.185], [5.688, 7.793, 13.8], [3.285, 3.861, 10.339], [5.089, 7.262, 10.64], [0.199, 6.823, 6.415], [8.494, 9.266, 6.986], [4.538, 7.1, 5.936], [6.724, 8.22, 5.415], [3.001, 2.619, 11.323], [8.404, 6.602, 12.896], [7.877, 6.436, 7.049], [0.592, 8.653, 8.98], [1.948, 4.828, 10.297], [10.077, 9.801, 9.464], [9.033, 0.391, 9.957], [1.486, 8.03, 11.859], [4.604, 6.869, 14.55], [7.638, 0.006, 9.224], [8.478, 6.367, 11.268], [4.702, 6.38, 16.145], [3.407, 5.007, 6.916], [8.854, 4.558, 8.844], [1.466, 6.488, 12.364], [5.357, 8.448, 6.353], [5.326, 0.023, 18.723], [4.016, 9.436, 6.695], [7.708, 6.446, 15.273], [8.147, 7.855, 6.204], [7.968, 3.675, 6.585], [6.979, 1.038, 6.877], [7.304, 10.127, 7.698], [0.579, 5.307, 15.853], [5.547, 5.742, 10.31], [8.598, 9.714, 14.1], [4.506, 4.257, 7.832], [0.11, 7.644, 7.816], [5.345, 5.358, 8.745], [8.283, 7.917, 10.878], [3.329, 9.028, 8.144], [9.567, 7.525, 5.436], [6.842, 2.643, 7.213], [7.102, 5.631, 10.753], [9.488, 2.215, 13.143], [3.059, 8.58, 11.788], [8.107, 2.885, 12.76], [4.532, 4.687, 11.003], [10.051, 5.344, 14.608], [0.748, 9.055, 12.848], [0.924, 5.193, 11.532], [1.487, 1.053, 12.658], [2.841, 2.652, 14.018], [10.707, 3.534, 24.367], [7.121, 2.527, 17.477], [0.601, 7.729, 20.162], [10.706, 10.224, 22.841], [5.456, 9.106, 22.554], [7.251, 5.397, 20.769], [5.592, 6.451, 20.267], [5.455, 6.384, 22.355], [5.456, 3.854, 22.545], [7.204, 3.535, 24.364], [0.289, 5.261, 20.604], [8.956, 9.109, 22.548], [5.439, 1.438, 20.26], [7.206, 4.973, 22.835], [10.708, 6.34, 24.306], [10.704, 1.091, 24.318], [7.191, -0.039, 20.698], [1.955, 9.104, 22.55], [5.436, 2.64, 18.469], [3.701, 7.693, 20.462], [1.955, 7.632, 23.938], [7.858, 0.748, 18.377], [2.65, 6.976, 16.751], [8.957, 3.859, 22.552], [0.673, 6.782, 16.566], [4.415, 5.424, 13.821], [3.286, 7.896, 14.814], [7.121, 9.338, 18.872], [5.463, 1.133, 22.357], [8.956, 6.386, 22.352], [3.703, 8.78, 24.369], [10.435, 0.726, 15.161], [7.176, 7.782, 20.252], [2.367, 8.533, 18.067], [3.804, 3.921, 18.792], [1.956, 2.385, 23.943], [9.02, 6.885, 20.264], [5.455, 7.633, 23.941], [3.723, 5.115, 20.677], [7.625, 8.911, 16.897], [10.708, 4.971, 22.835], [3.706, 6.338, 24.31], [1.96, 6.381, 22.352], [10.704, 8.781, 24.365], [3.706, 10.218, 22.84], [0.495, 9.399, 19.009], [7.205, 6.341, 24.309], [7.206, 8.782, 24.367], [8.957, 1.139, 22.357], [1.805, 1.674, 20.324], [1.958, 3.852, 22.548], [7.352, 4.327, 16.757], [3.707, 3.532, 24.366], [3.707, 4.97, 22.836], [8.955, 7.636, 23.937], [5.457, 2.387, 23.939], [3.708, 1.09, 24.31], [8.652, 1.539, 20.226], [1.952, 1.132, 22.36], [10.295, 10.519, 17.464], [3.624, -0.002, 20.714], [7.206, 10.224, 22.842], [10.321, 4.12, 18.925], [0.295, 0.041, 20.615], [10.445, 2.583, 20.417], [8.956, 2.386, 23.944], [2.618, 5.75, 18.364], [3.269, 3.21, 16.833], [7.21, 1.092, 24.318], [2.663, 0.185, 15.632], [7.072, 2.538, 20.6], [2.122, 6.439, 20.277], [10.155, 0.335, 13.176], [5.464, 7.967, 18.533], [8.791, 2.946, 18.562], [9.047, 5.809, 18.611], [3.397, 10.038, 13.911], [3.919, 9.212, 19.185], [3.837, 4.0, 15.087], [9.116, 8.722, 19.139], [6.862, 1.897, 13.15], [1.98, 0.562, 18.617], [1.014, 3.868, 12.474], [8.819, 10.272, 16.101], [0.265, 4.051, 16.836], [2.18, 5.26, 15.427], [7.425, 1.308, 15.757], [6.962, 6.248, 17.228], [3.707, 2.532, 20.326], [5.503, 2.849, 15.302], [1.47, 1.631, 16.751], [7.868, 4.221, 13.651], [5.325, 0.273, 14.42], [7.246, 8.848, 12.619], [5.387, 5.29, 18.618], [1.742, 3.204, 18.866]]}, "run_times": ["melt and quench of 2 cells with the learned potential PET-MAD, 64 runs (168 atoms): 2,200 to 5,643 s each on 4 vCPUs (AMD EPYC, Intel Xeon).", "r²SCAN relaxation, 127 runs (168 atoms): 482 to 7,716 s each on 16 vCPUs (AMD EPYC, Intel Xeon).", "HSE06 single point, 4 runs (168 atoms): 494 to 1,278 s each on 16 vCPUs (AMD EPYC, Intel Xeon)."]}